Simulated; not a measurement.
{"formula": "AlAsO4", "space_group": "I-4", "property": "electric field gradients and quadrupole couplings", "method": {"name": "r²SCAN", "program": "dft", "known_error": "In our tests on 74 crystals, 83 quadrupole couplings of various elements lay typically 10% from the measured ones, and within 25% four times in five, though small ones can be far off."}, "notes": ["The gradients are for atoms at rest. Vzz is the tensor's principal value of largest size. A coupling is the size of eQVzz/h, for the isotope's tabulated quadrupole moment Q (Stone, IAEA, INDC(NDS)-0833, 2021).", "The remaining notes are on the crystal's structure and ground state.", "A real form can lie above another if it is made at high pressure or temperature. DFT can also misrank two forms, as r²SCAN puts rutile above anatase, and hcp Co above bcc.", "The gap in r²SCAN is typically 20 to 30% too narrow, by our tests."], "caution": "The crystal's structure or ground state is in some doubt; see the notes after the results.", "values": {"sites": {"Al": {"Vzz_1e21_V_per_m2": 0.26, "asymmetry": 0.0, "isotope": "27Al", "quadrupole_coupling_size_MHz": 0.935, "highest_NQR_line_MHz": 0.28}, "As": {"Vzz_1e21_V_per_m2": -0.28, "asymmetry": 0.0, "Vzz_axis": "along c", "isotope": "75As", "quadrupole_coupling_size_MHz": 2.13, "highest_NQR_line_MHz": 1.06}, "O": {"Vzz_1e21_V_per_m2": 13.3, "asymmetry": 0.18, "isotope": "17O", "quadrupole_coupling_size_MHz": 8.22, "highest_NQR_line_MHz": 2.45}}}, "structure": {"cell": {"a": 5.088, "c": 7.556}, "sites": [["Al", "2a", 0, 0, 0], ["As", "2c", 0, 0.5, 0.25], ["O", "8g", 0.1268, 0.2587, 0.126]], "relaxed_in": "r²SCAN", "starting_structure": "a calculated one from the Materials Project"}, "ground_state": {"method": "r²SCAN", "program": "dft", "energy_above_hull_meV_per_atom": 13, "magnetic_order": "none"}, "notes_on_the_results": {"notes": ["By Löwdin's projections, As's p orbital along the axis of Vzz holds 0.65 electrons, and the two across it 0.63 each on average. These counts move charge from anions to cations, so they compare only between sites with like neighbours, and to about 0.03 electron. In our tests an imbalance of under 0.2 electron followed the gradient poorly.", "The remaining notes are on the crystal's structure and ground state.", "The crystal lies 13 meV per atom above another structure of this formula, a measured one (COD 9008401) in space group P3_221."]}, "run_times": {"this_property": ["r²SCAN single point with electric field gradients (6 atoms, 432 k-points): 6 s on 4 vCPUs (AMD EPYC).", "r²SCAN single point (6 atoms, 432 k-points): 7 s on 4 vCPUs (AMD EPYC).", "Together these used 52 vCPU-seconds."]}}